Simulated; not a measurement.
{"formula": "Y3Al5O12", "space_group": "Ia-3d", "property": "vacancy", "of": {"defect": "Al vacancy", "site": ["Al", "24d", 0.375, 0, 0.25], "charge": 0}, "method": {"name": "r²SCAN supercell, relaxed in a fixed cell", "program": "dft", "known_error": "In 25 pure metals the vacancy's energy was 0.3 eV from the measured one on average and up to 1.1 eV off, and five vacancies other than O's in compounds with a gap were 0.2 to 1.1 eV too low; no alloy or metallic compound was checked, and of magnetic compounds only two oxides, whose O vacancies were 0.3 and 0.9 eV too high."}, "notes": ["It is in a supercell of 80 atoms that repeats every 10.4 Å.", "In the compound the chemical potential of Al is at most its element's, and wherever it is lower, the vacancy costs less by as much.", "Only the neutral defect was calculated, though in a crystal with a gap a charged one may cost less.", "An element's sites are numbered in the order in which the structure lists them.", "The remaining notes are on the crystal's structure and ground state.", "The gap in r²SCAN is typically 20 to 30% too narrow, by our tests."], "caution": "Some of these results are doubtful; see the notes after them.", "values": {"formation_energy_with_its_atom_put_in_its_element_eV": 12.28, "the_same_with_no_atom_moved_eV": 13.23, "element_as": "fcc Al (space group Fm-3m)", "change_of_net_moment_muB": 1.0}, "structure": {"cell": {"a": 12.01}, "sites": [["Y", "24c", 0.125, 0, 0.25], ["Al", "16a", 0, 0, 0], ["Al", "24d", 0.375, 0, 0.25], ["O", "96h", 0.0307, 0.0504, 0.6489]], "relaxed_in": "r²SCAN", "starting_structure": "a measured one from the Crystallography Open Database"}, "ground_state": {"method": "r²SCAN", "program": "dft", "energy_above_hull_meV_per_atom": 0, "magnetic_order": "none"}, "notes_on_the_results": {"notes": ["Of the sites that DFT relaxed, the cheapest is Al2.", "Relaxing moves the nearest atoms: 4 O by between 0.70 Å inwards and 0.28 Å outwards. That counts only the distance from the site, and the whole move is up to 1.33 Å. The distances that shorten by 0.4 Å or more, to under 3.6 Å, are 1 O–O from 2.97 to 1.34 Å, 1 O–Y from 4.35 to 3.33 Å, 1 Al–O from 3.76 to 2.77 Å, 1 Al–O from 3.64 to 2.96 Å, 1 O–O from 3.50 to 2.80 Å and 1 O–O from 4.03 to 3.08 Å.", "The crystal's gap in r²SCAN is 5.10 eV, and the vacancy leaves 8.0 electrons in it, about 0.6 eV above the valence band (from 0.3 to 1.0 eV in this cell), and 1.0 empty states in it, about 2.2 eV above the valence band. Further filled levels lie up to about 0.2 eV above the valence band.", "Many real oxides, nitrides and halides trap a hole on one or two anions beside a cation's vacancy, and a functional without exact exchange tends to spread it. So such a vacancy's empty levels may lie much deeper in the gap, and nothing here shows that it is a shallow acceptor.", "A learned potential (PET-OMat) gave DFT its first guess. It also pushed the atoms around this vacancy to look for other minima, and the lowest that it reached in that way led DFT to the form that counts. Such a search can miss a still lower one. Two further starting structures for DFT, on one of the sites, had a new bond between two of the vacancy's anions. Those gave no clearly lower form. Also relaxed: Al2 from a starting structure with bonded anions, 0.05 eV higher (its largest move is O's 0.74 Å, its shortest new contact is O–O at 1.33 Å and its highest filled level lies about 1.0 eV above the valence band); Al2 from its first guess, 0.38 eV higher (its largest move is O's 0.18 Å and its highest filled level lies about 0.4 eV above the valence band). A further site was relaxed only with that potential, which puts Al1 higher, though it can misrank them."]}, "run_times": {"this_property": ["The learned potential PET-OMat, relaxations of a supercell with a vacancy (79 atoms, 2 defect positions): 49 s on 16 vCPUs (Intel Xeon).", "r²SCAN relaxation in a fixed cell, 9 runs (2×2×2 k-mesh): from 24 s (79 atoms, 6 steps) to 71 s (79 atoms, spin-polarised, 8 steps) on 16 vCPUs (AMD EPYC), summing to 6.8 min.", "r²SCAN single point, 13 runs: from 9 s (80 atoms, 3×3×3 k-mesh) to 97 s (79 atoms, 3×3×3 k-mesh, spin-polarised) on 16 vCPUs (AMD EPYC), summing to 7.8 min.", "r²SCAN single point (80 atoms, 2×2×2 k-mesh): 16 s on 4 vCPUs (Intel Xeon 6975P-C).", "Together these used 4.2 vCPU-hours.", "Its runs, timed or not, include those on the perfect crystal, but not any shared ones behind its element's energy."]}}